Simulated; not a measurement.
{"formula": "Ac3V2N6", "space_group": "I4/mmm", "property": "electric field gradients and quadrupole couplings", "method": {"name": "r²SCAN", "program": "dft", "known_error": "In our tests on 74 crystals, 83 quadrupole couplings of various elements lay typically 10% from the measured ones, and within 25% four times in five, though small ones can be far off."}, "notes": ["The gradients are for atoms at rest. Vzz is the tensor's principal value of largest size. A coupling is the size of eQVzz/h, for the isotope's tabulated quadrupole moment Q (Stone, IAEA, INDC(NDS)-0833, 2021). A site's number counts its element's sites in the structure's order.", "We haven't compared a gradient at Ac1 and Ac2 with measurement, so the known error doesn't cover it.", "The values leave out spin–orbit coupling."], "values": {"sites": {"Ac1": {"Vzz_1e21_V_per_m2": -24.6, "asymmetry": 0.0}, "Ac2": {"Vzz_1e21_V_per_m2": -9.43, "asymmetry": 0.0}, "V": {"Vzz_1e21_V_per_m2": 4.6, "asymmetry": 0.0, "Vzz_axis": "along c (towards a neighbouring N)", "isotope": "51V", "quadrupole_coupling_size_MHz": 5.78, "highest_NQR_line_MHz": 1.24}, "N1": {"Vzz_1e21_V_per_m2": -1.23, "asymmetry": 0.0, "isotope": "14N", "quadrupole_coupling_size_MHz": 0.607, "highest_NQR_line_MHz": 0.456}, "N2": {"Vzz_1e21_V_per_m2": -2.19, "asymmetry": 0.13, "isotope": "14N", "quadrupole_coupling_size_MHz": 1.08, "highest_NQR_line_MHz": 0.847}}}, "structure": {"cell": {"a": 3.973, "c": 20.852}, "sites": [["Ac", "2a", 0, 0, 0], ["Ac", "4e", 0, 0, 0.1771], ["V", "4e", 0, 0, 0.3964], ["N", "4e", 0, 0, 0.3104], ["N", "8g", 0, 0.5, 0.0883]], "relaxed_in": "r²SCAN", "starting_structure": "a calculated one from the Alexandria database"}, "ground_state": {"method": "r²SCAN", "program": "dft", "energy_above_hull_meV_per_atom": 0, "magnetic_order": "none"}, "notes_on_the_results": {"notes": ["By Löwdin's projections, V's d orbitals hold 3.46 electrons, and dxy + dx²−y² − (dxz + dyz)/2 − dz² is 0.00, with z along the axis of Vzz. These counts move charge from anions to cations, so they compare only between sites with like neighbours, and to about 0.03 electron. A positive imbalance makes Vzz more positive, but uneven p orbitals, which aren't counted, often outweigh it.", "At Ac1, Ac2, N1 and N2, a coarser mesh of k-points may change the gradient by up to a quarter, or by 0.04 × 10²¹ V/m² where it is small."]}, "run_times": {"this_property": ["r²SCAN single point with electric field gradients (11 atoms, 1,152 k-points): 18 s on 16 vCPUs (Intel Xeon).", "r²SCAN single point with electric field gradients (11 atoms, 675 k-points): 32 s on 4 vCPUs (Intel Xeon).", "r²SCAN single point (11 atoms, 675 k-points): 36 s on 4 vCPUs (Intel Xeon).", "Together these used 9.3 vCPU-minutes."]}}